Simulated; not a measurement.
{"property": "core-level binding energies and their shifts (XPS)", "surface": "hydroxylated monoclinic HfO₂(-111), with 2.3 terminal OH and 2.3 bridging OH per nm²", "species": "What this step leaves on the surface.", "step": "Co-reactant's ligand exchange, on hydroxylated monoclinic HfO₂(-111), with 2.3 terminal OH and 2.3 bridging OH per nm²: first SiH₂(NHtBu)₂ binds at O–H and loses NHtBu as tBuNH₂; and in this step H₂O replaces the grafted group's NHtBu with OH, releasing tBuNH₂", "equation": "O–SiH₂(NHtBu)* + H₂O → O–SiH₂(OH)* + tBuNH₂", "notation": "A star marks what is bound to the surface. The atoms before a grafted atom count the surface's hydrogens that its ligands have taken, and it may be bonded to more. NHtBu is tert-butylamido.", "molecules": ["SiH₂(NHtBu)₂, bis(tert-butylamino)silane (BTBAS)", "H₂O, water", "tBuNH₂, tert-butylamine"], "structure_from": "r²SCAN+rVV10 in our DFT code relaxed it, after a search with a learned potential. In that functional the step's energy is -0.53 eV, where a negative one is downhill. That doesn't show that the step occurs, and the product may have lower forms.", "series": ["Core levels after a step on several surfaces: first SiH₂(NHtBu)₂ binds at X–H and loses NHtBu as tBuNH₂; and in this step H₂O replaces the grafted group's NHtBu with OH, releasing tBuNH₂, changing the surface", "Core levels after a step on hydroxylated monoclinic HfO₂(-111), with 2.3 terminal OH and 2.3 bridging OH per nm²: first SiH₂L₂ binds at O–H and loses L as HL; and in this step H₂O replaces the grafted group's L with OH, releasing HL, changing the ligand L"], "slab": "The slab was cut from the bulk crystal, with 3 trilayers, of which the lowest is held. Water was split on it, at places that were sought with the learned potential PET-MAD and ranked in r²SCAN+rVV10. Its back has the same ending, which is held too. Here its cell has 79 O, 36 Hf, 14 H and Si in all, on 1.31 nm², which makes 0.76 of the added species per nm². A terminal OH can lean over to bridge two Hf at almost no change of energy, so an adsorbate can move it. On the like face of ZrO₂ every OH is bridging.", "definition": "A binding energy is the energy that takes one electron out of that atom's core shell, with the other electrons relaxed and the nuclei held, as in the main line of an X-ray photoelectron spectrum (XPS). It counts from the clean face's vacuum level, with the substrate's own lines held where they are on the clean face, as spectra are aligned in practice. A measured spectrum counts from the sample's Fermi level, and so lies several eV lower, so it's the distances between the lines here, the substrate's included, that compare with one. A shift is this line less the other, so that a positive one is a higher binding energy. Its initial-state part is the change in the depth of the shell's Kohn–Sham level without a hole, and its final-state part is the rest, which is negative where the hole is better screened. Satellites, multiplets and vibrations are left out.", "method": "Plane-wave PAW DFT in VASP 6.6.1, in r²SCAN, HSE06 and PBEsol, all on that one structure, with a cutoff of 450 eV, real-space projectors, Gaussian smearing of 0.05 eV, the Γ point, and the Coulomb kernel cut off across the vacuum. The PAW files are O, Hf_sv_GW, H and Si_GW. Each energy is the difference of two self-consistent total energies, with and without the hole (ΔSCF). The hole is spherical and has no spin, and the rest of the core is frozen. The runs have no spin. The electron leaves the slab. Our own classical correction turns the thin slab, with a hole in every cell, into a thick solid with one hole. It treats the hole as a charge in a layered dielectric (after Komsa and Pasquarello, Phys. Rev. Lett. 110, 095505, 2013), whose permittivity is the slab's own answer to a field in r²SCAN. With a hole the bands' fillings are held, with few or no empty bands, so VASP's warnings of too few bands and of their order are expected. The energy is minimised until a step gains under 3 meV, or for at most 16 steps (twice, if those still gain over 30), in PBEsol from the ground state's orbitals, and then in each other functional from the last one's. That aims at the state which grows out of the ground state, though where the hole pulls an empty level down, electrons can drift into it. Charges are Bader's, from critic2, and count the hole's own. They're only a rough guide to a shift, since a hole makes its atom's basin swell, and the border between two atoms of one element moves easily. So a species' gain of Bader electrons overstates what the hole draws from the slab, most of all where its atom is bonded to the surface. A bond here is a distance within about 0.4 Å of the sum of two covalent radii. For H that is 0.3 Å, so a line's fragment may be named without an H that bridges to the surface.", "scale": "The calculation gives only differences, so each functional is made to match one measured line of each element, which no shift depends on: Si 2p3/2 at 107.1 eV in SiH4 gas (our estimate from the 107.3 eV that Ozaki et al., 2016 give for Si 2p, which we take for the doublet's centre); O 1s at 539.9 eV in H2O gas (as given by Ozaki et al., 2016); Hf 4f7/2 at 14.2 eV from the Fermi level in hafnium (as given by the X-Ray Data Booklet), with HSE06 made to match r²SCAN on HfCl4 gas instead. ", "known_errors": "Our lab check was on OH, water and small molecules on oxides, half of them on TiO₂. r²SCAN missed 14 measured shifts between two lines of one element in one sample by 0.30 eV on average, or 11% of their mean size (HSE06 by 0.31 eV and PBEsol by 0.29 eV), and by 1.1 at most, and had the right sign in 14 of the 14 of 0.2 eV or more. It missed 4 distances between lines of unlike elements by 0.34 eV on average, or 0.16% (HSE06 by 0.26 eV and PBEsol by 0.53 eV), and by 0.5 at most. That met our own marks. It had no case like this one, with such a species on this sort of substrate, so these values' errors may be larger. A transition metal's own line in a compound is less sure: r²SCAN missed 6 measured shifts of Ti, Cr, Fe and Co between gases by 0.45 eV on average, or 18% (HSE06 by 0.30 eV). The scale of Hf is set in a metallic crystal, and carries over to other materials less well. On such scales r²SCAN's binding energies of gases were off from measurements by -0.1 to +0.1 eV for Sn, -1.2 to -0.3 eV for Ti, -1.1 to -0.3 eV for Cr, +0.3 to +0.4 eV for Fe and +0.2 to +0.9 eV for Co (at most 0.3%), and no other element was tested. A distance between such a line and another element's has that error too, and shifts between like compounds should be surer. On the molecules by which we chose the PAW files, r²SCAN's shifts differed on average from those of all-electron PySCF, whose whole core relaxes, by 0.18 eV for Si (7%; 6 molecules; 0.11 eV in the final-state part alone), 0.03 eV for O (2%; 8 molecules; 0.05 eV in the final-state part alone) and 0.04 eV for Hf (2%; 3 molecules; 0.25 eV in the final-state part alone). In tests on a few insulators and semiconductors, a line moved by 0.03 eV on average and 0.16 at most with the holes twice as far apart, at the same coverage (21 holes, in PBEsol); by 0.03 eV on average and 0.10 at most with a thicker slab (9 holes, in PBEsol); by 0.01 eV on average and 0.08 at most with a finer k-mesh (15 holes, in PBEsol); by 0.03 eV on average and 0.13 at most with a cutoff of 600 eV and exact projectors (9 holes, in r²SCAN). Between our thin slabs of one compound, the distance of the substrate's own lines from each other varies by up to about 0.4 eV (0.7 in SrTiO₃). No shift of a surface species from a free molecule was checked against measurements, and such a one also has the error of the face's vacuum level. The lines are for this coverage, and include the field of the species in the other cells. In three PBEsol tests outside metals, a quarter of the coverage moved a line by 0.14 to 0.37 eV, or 14 to 27% of the species' change to the vacuum level. A line also depends on its structure: bonds 0.02 Å shorter moved one molecule's Hf 4f by 0.22 eV.", "doubts_on_the_structure": ["Each line's atom is described by its bonds in the structure that was used."], "not_calculated": "The lines of 2 further sorts of atom in or beside the species.", "substrate": {"about": "Its own lines are of a hole on one atom near the clean slab's middle, which is only 5 Å under its outermost atoms, moved by their initial-state shifts to the mean of that element's atoms there.", "binding_energy_eV": {"Hf 4f7/2": {"r²SCAN": 21.33, "HSE06": 21.31, "PBEsol": 20.97}, "O 1s": {"r²SCAN": 535.2, "HSE06": 535.2, "PBEsol": 535.35}}, "standard_deviation_of_those_atoms'_levels_in_r²SCAN_eV": {"Hf": 0.05, "O": 0.21}, "electronic_permittivity_in_the_slab's_middle_in_r²SCAN": 4.5, "change_of_the_vacuum_level_from_the_clean_face's_in_r²SCAN_eV": -0.17}, "lines": [{"line": "Si 2p3/2", "atom": "Si1", "which_is": "Si in H3OSi, bonded to 2 H and O, and to 2 O of the surface", "atoms_like_it_with_itself": 1, "bond_lengths_ang": {"H": [1.5, 1.63], "O": [1.76], "surface O": [1.64, 1.76]}, "height_over_the_clean_face's_outermost_heavy_atom_ang": 0.4, "binding_energy_eV": {"r²SCAN": 106.72, "HSE06": 106.79, "PBEsol": 106.56}, "shifts": [{"from": "free SiH2(NHtBu)2's Si bonded to 2 H and 2 N", "eV": {"r²SCAN": 0.45, "HSE06": 0.48, "PBEsol": 0.34}, "initial-state_part_in_r²SCAN_eV": 1.56, "final-state_part_in_r²SCAN_eV": -1.11}], "in_r²SCAN": {"bader_charge_without_and_with_the_hole_e": [3.01, 2.7], "species'_gain_of_bader_electrons_with_the_hole": 0.49, "correction_for_the_hole's_images_already_included_eV": 2.52}}, {"line": "O 1s", "atom": "O2", "which_is": "O in H3OSi, bonded to H and Si, and to Hf of the surface", "atoms_like_it_with_itself": 1, "bond_lengths_ang": {"H": [0.96], "Si": [1.76], "surface Hf": [2.24]}, "height_over_the_clean_face's_outermost_heavy_atom_ang": 0.4, "binding_energy_eV": {"r²SCAN": 537.93, "HSE06": 537.91, "PBEsol": 537.9}, "shifts": [{"from": "the substrate's own line", "eV": {"r²SCAN": 2.73, "HSE06": 2.71, "PBEsol": 2.55}, "initial-state_part_in_r²SCAN_eV": 1.21, "final-state_part_in_r²SCAN_eV": 1.52}, {"from": "free H2O's O bonded to 2 H", "eV": {"r²SCAN": -1.97, "HSE06": -1.99, "PBEsol": -2.0}, "initial-state_part_in_r²SCAN_eV": 0.85, "final-state_part_in_r²SCAN_eV": -2.82}], "in_r²SCAN": {"bader_charge_without_and_with_the_hole_e": [-1.42, null], "species'_gain_of_bader_electrons_with_the_hole": 0.22, "correction_for_the_hole's_images_already_included_eV": 2.54}}, {"line": "Hf 4f7/2", "atom": "Hf3", "which_is": "surface Hf bonded to 6 O, and to O of the species", "atoms_like_it_with_itself": 1, "bond_lengths_ang": {"O": [2.03, 2.08, 2.12, 2.12, 2.19, 2.29], "species O": [2.24]}, "height_over_the_clean_face's_outermost_heavy_atom_ang": -1.8, "binding_energy_eV": {"r²SCAN": 21.49, "HSE06": 21.48, "PBEsol": 21.13}, "shifts": [{"from": "the substrate's own line", "eV": {"r²SCAN": 0.17, "HSE06": 0.18, "PBEsol": 0.15}, "initial-state_part_in_r²SCAN_eV": 0.04, "final-state_part_in_r²SCAN_eV": 0.13}], "in_r²SCAN": {"bader_charge_without_and_with_the_hole_e": [2.67, 2.81], "correction_for_the_hole's_images_already_included_eV": 2.26}}, {"line": "O 1s", "atom": "O4", "which_is": "surface O bonded to 3 Hf, and to Si of the species", "atoms_like_it_with_itself": 1, "bond_lengths_ang": {"Hf": [2.19, 2.2, 2.38], "species Si": [1.76]}, "height_over_the_clean_face's_outermost_heavy_atom_ang": -1.4, "binding_energy_eV": {"r²SCAN": 535.74, "HSE06": 535.75, "PBEsol": 535.85}, "shifts": [{"from": "the substrate's own line", "eV": {"r²SCAN": 0.53, "HSE06": 0.55, "PBEsol": 0.5}, "initial-state_part_in_r²SCAN_eV": 0.08, "final-state_part_in_r²SCAN_eV": 0.45}], "in_r²SCAN": {"bader_charge_without_and_with_the_hole_e": [-1.47, -0.89], "correction_for_the_hole's_images_already_included_eV": 2.34}}, {"line": "Hf 4f7/2", "atom": "Hf5", "which_is": "surface Hf bonded to 6 O and H", "atoms_like_it_with_itself": 1, "bond_lengths_ang": {"O": [2.01, 2.05, 2.15, 2.16, 2.17, 2.2], "H": [2.06]}, "height_over_the_clean_face's_outermost_heavy_atom_ang": -1.6, "binding_energy_eV": {"r²SCAN": 21.34, "HSE06": 21.34, "PBEsol": 20.98}, "shifts": [{"from": "the substrate's own line", "eV": {"r²SCAN": 0.02, "HSE06": 0.03, "PBEsol": 0.01}, "initial-state_part_in_r²SCAN_eV": -0.07, "final-state_part_in_r²SCAN_eV": 0.09}], "in_r²SCAN": {"bader_charge_without_and_with_the_hole_e": [2.61, 2.73], "correction_for_the_hole's_images_already_included_eV": 2.3}}, {"line": "O 1s", "atom": "O6", "which_is": "surface O bonded to Hf, and to Si of the species", "atoms_like_it_with_itself": 1, "bond_lengths_ang": {"Hf": [2.02], "species Si": [1.64]}, "height_over_the_clean_face's_outermost_heavy_atom_ang": 0.0, "binding_energy_eV": {"r²SCAN": 535.36, "HSE06": 535.34, "PBEsol": 535.46}, "shifts": [{"from": "the substrate's own line", "eV": {"r²SCAN": 0.15, "HSE06": 0.15, "PBEsol": 0.11}, "initial-state_part_in_r²SCAN_eV": -0.49, "final-state_part_in_r²SCAN_eV": 0.64}], "in_r²SCAN": {"bader_charge_without_and_with_the_hole_e": [-1.47, -0.84], "correction_for_the_hole's_images_already_included_eV": 2.44}}], "agreement_of_the_functionals": {"shifts_whose_sign_they_agree_on": 6, "shifts_whose_sign_they_disagree_on": 0, "other_shifts_within_0.1_eV_of_zero_in_one_or_more": 1, "their_mean_span": "0.07 eV, or 8% of the shifts' mean size"}, "clean_face's_top_atoms'_binding_energies_in_r²SCAN_eV": ["O bonded to H and Hf, 0.0 Å deep: 535.96", "Hf bonded to 7 O, 1.9 Å deep: 21.28", "Hf bonded to 7 O, 2.2 Å deep: 21.59", "O bonded to H and 2 Hf, 0.6 Å deep: 536.22", "O bonded to 3 Hf, 1.3 Å deep: 534.75", "O bonded to 3 Hf, 1.2 Å deep: 535.15", "Hf bonded to 6 O, 1.9 Å deep: 21.52", "O bonded to 4 Hf, 2.8 Å deep: 535.51", "O bonded to 3 Hf, 2.0 Å deep: 534.75", "O bonded to 3 Hf, 1.7 Å deep: 535.11", "O bonded to 3 Hf, 3.2 Å deep: 535.19"], "structure": {"about": "In Å, with z along the outward normal. The atoms with lines are numbered, and the rest of the species and the slab's nearest atoms follow.", "cell_ang": [[11.87, 0.0, 0.0], [-4.945, 11.033, 0.0], [0.0, 0.0, 23.0]], "atoms": ["Si1 0.00 0.00 0.00", "O2 0.63 -1.64 0.00", "Hf3 0.82 -2.18 -2.17", "O4 0.44 -0.08 -1.71", "Hf5 1.29 1.93 -1.99", "O6 -1.61 0.03 -0.32", "H 0.53 1.54 -0.12", "H 0.17 0.13 1.48", "H 0.54 -2.17 0.79", "O 2.57 3.45 -2.33", "O 0.79 -2.45 -4.18", "Hf -1.82 0.33 -2.32", "O 2.27 0.96 -3.51", "O 2.79 -1.51 -2.29", "O 2.03 -3.91 -1.94", "O -0.47 -3.75 -1.56", "O -0.52 1.90 -3.14", "O 3.01 1.06 -1.01", "O 0.21 3.75 -1.55", "O -1.28 -1.63 -2.93", "H -2.81 -1.96 -0.46", "H 3.53 1.79 -0.57", "O -3.76 -0.22 -2.17", "O -2.85 2.18 -2.16", "O -3.34 -2.63 -0.93", "Hf 4.00 0.09 -2.64", "Hf 1.45 5.25 -2.33", "Hf 3.97 -3.28 -2.35", "Hf 0.63 -5.53 -2.04", "Hf -2.29 -3.61 -2.58", "Hf -1.56 3.75 -2.62", "Hf -0.96 -1.54 -5.05", "O 1.15 2.46 -5.50"]}, "run_times": ["the ground state of a slab in VASP, in PBEsol and then r²SCAN and then HSE06, with its answer to a field (130 atoms): 4,462 s on 16 vCPUs (AMD EPYC).", "a core hole of a slab in VASP, in PBEsol and then r²SCAN and then HSE06, 6 runs (130 atoms): 2,076 to 3,402 s each on 16 vCPUs (AMD EPYC, Intel Xeon)."]}